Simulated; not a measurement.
{"formula": "Ag4I3Br", "space_group": "I-42m", "property": "lattice thermal conductivity", "of": {"temperature_K": 600}, "method": {"name": "the phonons' Boltzmann equation with three-phonon, four-phonon and isotope scattering, and wave-like tunnelling between branches, on forces from r²SCAN+rVV10", "program": "The DFT code, phono3py 4.13 and FourPhonon 1.3, with our own scripts for the force constants", "known_error": "In our tests near 300 K, some in PBEsol, crystals that were too anharmonic for this method or had imaginary modes came out at 0.3 to 4 times the measured value."}, "notes": ["I and Br are ordered here on sites with like surroundings, over which a real sample may mix them at random. The conductivity is the ordered model's. Scattering by disorder is left out, so the disordered alloy's may be several times lower, above all where it mixes unlike masses.", "An element's sites are numbered in the order in which the structure lists them.", "Wavevectors q are in the reciprocal axes of the conventional cell.", "The values leave out spin–orbit coupling.", "The remaining notes are on the crystal's structure and ground state.", "r²SCAN+rVV10 puts Cu's and Ag's filled d levels too high, so such a compound's gap is typically 1 to 2 eV too narrow, and can close.", "With spin–orbit coupling a gap in r²SCAN+rVV10 is usually too narrow, so it needn't be nearer the real one than the gap without."], "caution": "Some of these results are doubtful; see the notes after them.", "structure": {"cell": {"a": 6.435, "c": 12.868}, "sites": [["Ag", "8i", 0.2425, 0.2425, 0.3783], ["I", "2a", 0, 0, 0], ["I", "4d", 0, 0.5, 0.25], ["Br", "2b", 0, 0, 0.5]], "relaxed_in": "r²SCAN+rVV10", "starting_structure": "a calculated one from the Open Quantum Materials Database"}, "values": {"conductivity_W_per_m_K": null}, "ground_state": {"method": "r²SCAN+rVV10", "program": "dft", "energy_above_hull_meV_per_atom": 37, "magnetic_order": "none"}, "notes_on_the_results": {"notes": ["The conductivity isn't settled, since in displacements as large as thermal motion's at 600 K the cubic forces are 54.3% of the harmonic ones, and we trust force constants of the lattice at rest only up to 30%. The fitted force constants give no imaginary phonon.", "Its phonons' widths are on average 94.1% of their frequencies, counting none as over 100%, where we trust this perturbation theory only up to 8%. Without four-phonon scattering, whose calculated rates are unsure once they are so high, the mean width would be 29.5%. The solution itself came to 0.35 W/(m K), as a mean over directions. That and the figures below may be far off, and count as no values. In our tests, crystals that were too anharmonic mostly came out at 0.4 to 0.9 times their measured conductivities, but CuI at 4 times. The force constants were fitted to the forces in 140 randomly displaced supercells, with Born charges found by perturbation theory with r²SCAN.", "By direction, the solution came to 0.35 W/(m K) in the plane of a and b, and 0.35 along c.", "The heat capacity is 1.24 MJ/(m³ K). In displacements as large as classical thermal motion's, the cubic forces are 54% of the harmonic ones. The strongest bonds set that figure, which says little of a loosely held atom. Over all the modes, most of which carry little heat, the phonons' widths are on average 94.1% of their frequencies, and would be 29.5% without four-phonon scattering. Four-phonon collisions make 75% of the scattering of those that carry the heat.", "Half of the heat is carried by phonons below 47 cm⁻¹, and nine tenths below 75, in a spectrum that reaches 137 and whose widest gap runs from 92 to 106. Half is carried by free paths of over 0.31 nm, in modes that hold 2.7% of the heat capacity. Half is carried by phonons that are faster than 1.2 km/s, and half by those that live longer than 0.20 ps. These medians follow whichever modes still carry the heat, so more scattering can raise them.", "By frequency, in steps of 10 cm⁻¹ from zero, the shares of the heat are 19, 14, 6, 5, 10, 16, 12, 13 and 5%, with 1% above 90. By branch, counted from the lowest at each wavevector, the first 6 carry 11, 14, 1, 1, 4 and 3%, and the other 18 together 65%.", "These are the 8 modes with the largest shares of the heat on this mesh of 1,210 wavevectors, each with its number of equivalent wavevectors, its frequency, speed and lifetime, and their joint share: branch 2 at q = (1/11, 0, 0), ×4, 4 cm⁻¹, 0.86 km/s, 8.6 ps, 2.9%; branch 5 at q = (0, 0, 1/5), ×2, 13 cm⁻¹, 2.5 km/s, 1.1 ps, 1.7%; branch 2 at q = (1/11, 1/11, 0), ×4, 9 cm⁻¹, 1.2 km/s, 3.0 ps, 1.6%; branch 2 at q = (1/11, 0, 1/5), ×8, 9 cm⁻¹, 1.1 km/s, 1.5 ps, 1.5%; branch 1 at q = (1/11, 0, 1/5), ×8, 4 cm⁻¹, 0.52 km/s, 6.7 ps, 1.5%; branch 1 at q = (1/11, 0, 0), ×4, 3 cm⁻¹, 0.72 km/s, 5.1 ps, 1.2%; branch 9 at q = (5/11, 1/11, 1/5), ×16, 57 cm⁻¹, 1.9 km/s, 0.28 ps, 1.1%; branch 2 at q = (0, 0, 1/5), ×2, 4 cm⁻¹, 0.84 km/s, 6.1 ps, 1.1%. The modes nearest Γ also stand for the longer waves that the mesh misses, so their shares, and those of the lowest frequencies, depend on the mesh. The four-phonon rates are sampled at random, so the lifetime and share of a mode that is scattered mostly that way can be far off.", "It would be 53% higher without four-phonon scattering, the same with one isotope of each element, and the same by relaxation times, which treat every collision as resisting the flow. Tunnelling between modes gives 94% of it, or 0.33 W/(m K), which is left out of the shares of the heat above. In grains of 100 nm, whose walls scatter every phonon, it is 0.35 W/(m K), or 100% as much. That includes 0.33 W/(m K) of tunnelling, which was calculated again with the walls' scattering added to the modes' widths. Of the heat in those grains, tunnelling aside, half is carried below 48 cm⁻¹ and nine tenths below 75, and the lowest three branches carry 26%. Tunnelling isn't calculated again for the mean values without four-phonon scattering and with one isotope of each element, but is held at 0.33 W/(m K).", "By the fitted force constants, the lowest optical mode at Γ is 13 cm⁻¹, moving the atoms mostly perpendicular to c, with 65% of its kinetic energy on Ag and 27% on I (18% on I2); and the lowest mode of the waves that double the cell, at q = (1/2, 1/2, 0), is 9 cm⁻¹, with 55% of its kinetic energy on Ag and 44% on I (28% on I2 and 16% on I1). Under 40 cm⁻¹ the fit can be off by tens of cm⁻¹, and can hide a weak instability. A mode can be low because its atoms are heavy, so these shares needn't show which atom is held most loosely.", "At 600 K its phonons are strongly damped. Heat then also shifts their frequencies, which is left out, and can change the value by a third or more.", "In its harmonic spectrum, by frozen waves, a mode at Γ or on the zone's boundary is too soft, beside the calculation's noise, to be sure of its frequency or that it's real."]}, "run_times": {"this_property": ["Drawing of randomly displaced supercells: 2 s on 4 vCPUs (AMD EPYC).", "r²SCAN+rVV10 single point, 128 runs: from 9 s (40 atoms, 9 k-points) to 73 s (40 atoms, 16 k-points) on 16 vCPUs, summing to 50 min.", "r²SCAN+rVV10 single point, 16 runs (24 atoms, 9 k-points): 36 to 65 s each on 4 vCPUs (Intel Xeon), summing to 16 min.", "r²SCAN DFPT permittivity and Born charges with their ground state (8 atoms, 75 k-points, further k-points of its own for the field's response): 48 s on 16 vCPUs (Intel Xeon).", "phono3py and FourPhonon, phonon Boltzmann transport with three-phonon scattering and randomly sampled four-phonon processes, after a fit of force constants to given forces (8 atoms, 1,210 three-phonon q-points): 2.4 min on 16 vCPUs (Intel Xeon).", "Together these used 15 vCPU-hours."]}}